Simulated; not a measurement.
{"material": "amorphous Si₅₉B₄₁ oxide", "nominal_atomic_percent": {"B": 14.67, "O": 64.22, "Si": 21.11}, "how_its_cells_were_made": "The learned potential PET-MAD-S 1.6 cooled 6 melts of about 100 atoms (starting temperature 4300 to 4500 K) at 120 K/ps, with its pressure corrected to DFT's, to 45% of their starting temperature, and then to 300 K in a few ps. VASP, in r²SCAN+rVV10 without spin, then relaxed each glass's atoms and volume at 0 K. Springs kept the hot anions from pairing. So fast a quench leaves more disorder than a real glass has, and the composition may really crystallise or unmix.", "cell": "Number 1 of 6. One cell's values scatter about the glass's.", "atoms_in_the_cell": {"B": 14, "O": 63, "Si": 21}, "structure": {"method": "A learned potential's quench, last relaxed in r²SCAN+rVV10 by our DFT code.", "cubic_cell_side_angstrom": 11.195, "positions_angstrom": {"B": [[8.87, 5.57, 10.1], [4.67, 10.26, 8.6], [0.5, 8.47, 10.72], [3.26, 0.23, 6.83], [8.97, 7.38, 2.31], [5.69, 0.92, 9.32], [10.94, 5.68, 6.99], [3.92, 8.15, 9.36], [2.63, 9.84, 5.06], [7.05, 0.88, 5.39], [10.51, 10.18, 9.5], [8.71, 3.61, 8.49], [0.14, 1.39, 5.88], [0.93, 8.14, 4.43]], "O": [[7.47, 3.82, 7.95], [10.75, 3.49, 1.56], [4.07, 0.1, 7.91], [0.93, 10.74, 2.56], [11.03, 8.49, 5.19], [8.37, 5.3, 0.14], [3.09, 10.61, 4.04], [8.22, 3.11, 1.8], [6.67, 1.34, 8.48], [0.98, 4.2, 3.69], [3.16, 0.62, 1.71], [7.15, 2.07, 5.98], [10.01, 1.22, 2.54], [6.38, 4.99, 1.77], [5.32, 8.23, 1.34], [3.63, 8.81, 10.54], [2.68, 10.29, 6.33], [7.79, 7.76, 1.75], [5.06, 3.02, 7.24], [3.93, 5.1, 3.08], [10.72, 5.26, 5.7], [2.12, 3.09, 1.55], [4.85, 1.82, 9.94], [0.8, 7.4, 3.3], [2.99, 9.15, 1.85], [3.32, 3.98, 5.59], [6.7, 3.37, 10.89], [3.01, 1.48, 6.36], [9.37, 2.46, 8.14], [5.55, 10.74, 9.52], [10.02, 6.98, 1.55], [1.91, 4.96, 10.06], [3.4, 6.6, 0.59], [4.4, 8.93, 8.36], [5.97, 6.85, 3.5], [1.07, 5.57, 1.46], [0.09, 0.91, 7.16], [4.4, 4.5, 10.41], [9.1, 7.42, 3.68], [0.53, 2.68, 9.23], [0.14, 9.77, 10.53], [0.02, 0.54, 4.82], [9.28, 4.54, 9.29], [10.32, 0.33, 9.4], [6.28, 10.95, 5.78], [0.37, 7.54, 9.72], [0.51, 4.95, 7.84], [2.68, 3.5, 8.08], [0.29, 2.75, 5.76], [4.66, 2.7, 1.14], [9.04, 6.87, 9.7], [6.5, 9.39, 3.45], [3.73, 2.44, 3.55], [5.73, 4.19, 4.3], [9.84, 9.93, 3.38], [9.9, 9.23, 8.7], [10.37, 6.86, 7.4], [3.72, 6.79, 9.23], [0.97, 8.09, 0.74], [8.36, 9.24, 5.39], [7.81, 0.47, 4.3], [2.16, 8.58, 4.8], [9.69, 3.47, 3.97]], "Si": [[7.46, 4.18, 0.86], [4.1, 3.88, 4.19], [0.43, 7.0, 1.79], [10.79, 0.05, 3.33], [2.54, 10.55, 2.5], [10.19, 7.62, 8.82], [5.11, 3.12, 10.85], [3.51, 2.97, 6.84], [6.58, 2.57, 7.42], [7.22, 10.15, 4.67], [5.58, 5.33, 3.12], [9.63, 2.79, 2.49], [10.71, 1.62, 8.51], [9.61, 8.74, 4.47], [6.39, 8.07, 2.51], [11.01, 3.95, 4.79], [3.78, 8.18, 0.83], [0.97, 4.09, 2.06], [3.32, 5.71, 10.4], [3.4, 2.19, 1.98], [1.37, 4.03, 8.83]]}}, "density": {"method": "The volume that VASP's r²SCAN+rVV10 gave after the learned potential's quench.", "known_error": "It was 4% from the measured density (root mean square) in 45 oxide glasses and dense films.", "g_per_cm3": 2.07}, "thermal_conductivity": {"method": "Calculated by the harmonic theory of Allen and Feldman, in r²SCAN+rVV10 without spin, by our plane-wave PAW DFT code. That relaxed the cell's atoms again at its volume, to 0.003 eV/Å, and found its force constants by perturbation theory, at 500 eV and Γ. They were interpolated to 4×4×4 wavevectors, with the long-ranged forces of the Born charges. A mode's diffusivity sums its couplings to the others by the heat flux, and we gave that sum's delta function a Gaussian's standard deviation of 1.8 meV, which is four spacings of the lower half of the modes. The modes have Bose–Einstein statistics, and the structure is frozen at every temperature. Anharmonicity, the long free paths of sound waves, any electrons' heat and a film's interfaces are left out.", "known_error": "It usually reads low, and it failed its check on films. For about 55 bulk oxide glasses at room temperature, it gave a median 0.8 of the measured value, and 0.65 to 1.1 for eight in ten. About a quarter of those were measured as diffusivities, which we multiplied by our own heat capacities. For 19 oxide and nitride films the median was 0.8 too, but that range was 0.5 to 1.6, and it predicted the changes between one laboratory's films no better than assuming none. In–Zn and In–Ga–Zn oxides read 0.45 to 0.75, and no oxide of Hf or Zr could be checked. Other temperatures are nearly unchecked, and the cold values can be much lower still, as Si₃N₄'s was at 100 K.", "at_300_k_w_per_m_k": 0.715, "along_x_y_and_z_at_300_k_w_per_m_k": [0.647, 0.858, 0.641], "by_temperature_w_per_m_k": {"100 K": 0.351, "150 K": 0.485, "200 K": 0.583, "250 K": 0.657, "300 K": 0.715, "400 K": 0.799, "500 K": 0.856, "600 K": 0.895}}, "dielectric_response": {"method": "Perturbation theory in r²SCAN+rVV10 by our DFT code, on a shifted 2×2×2 mesh, with the ions' part from the harmonic modes at Γ. One soft mode can dominate that part in a cell.", "known_error": "These weren't themselves checked against measurements. In 356 oxide cells both constants were a median 2% above those of a method in VASP, whose static constant erred by about 25% against measured oxides. That one was 1.6 to 1.8 times too high for five of nine films with much La or Zr, and only 0.4 to 0.6 of the four highest measured constants, those of Nb₂O₅, SrTa₂O₆, LaLuO₃ and a bismuth borate.", "electronic_dielectric_constant": 2.12, "static_dielectric_constant": 3.54, "mean_born_charges_e": {"B": 2.18, "O": -1.55, "Si": 3.19}}, "run_times": ["r²SCAN+rVV10 relaxation, perturbation theory with a field and Allen–Feldman sums in our DFT code (98 atoms): 435 s on 16 vCPUs (AMD EPYC)."]}